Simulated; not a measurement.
{"formula": "CaLaMg2", "space_group": "P4/mmm", "property": "Bader charges", "method": {"name": "r²SCAN, with Bader's analysis of the density", "program": "our DFT code", "known_error": "In our tests on over 100 crystals, our DFT code's and VASP's mean charges of an element differed by 0.01 e in the median, and by about 0.3 e at most, in perchlorates, where our DFT code's match a calculation with all the electrons."}, "notes": ["A Bader charge is not an oxidation state: in a salt it's usually smaller, and in an alloy it also counts how the atoms share the space.", "Our own script averages the atoms' charges, and gives any maximum of the density on a bond between two like atoms of a non-metal or metalloid to those atoms.", "Electrons between the atoms, as in an electride, count as an atom's unless the density has a maximum there."], "values": {"mean_charges_e": {"Ca": 1.21, "La": 0.57, "Mg": -0.89}, "mean_basin_volumes_Å3": {"Ca": 18.1, "La": 34.7, "Mg": 36.8}}, "structure": {"cell": {"a": 5.654, "c": 3.955}, "sites": [["Ca", "1a", 0, 0, 0], ["La", "1c", 0.5, 0.5, 0], ["Mg", "2e", 0, 0.5, 0.5]], "relaxed_in": "r²SCAN", "starting_structure": "a calculated one from the Alexandria database"}, "ground_state": {"method": "r²SCAN", "program": "our DFT code", "energy_above_hull_meV_per_atom": 17, "magnetic_order": "none"}, "notes_on_the_results": {"notes": ["The remaining notes are on the crystal's structure and ground state.", "The crystal lies 17 meV per atom above another structure of this formula, one from the Materials Project in space group Fm-3m."]}, "run_times": {"this_property": ["Our DFT code, r²SCAN single point with Bader charges (4 atoms, 1,764 k-points): 21 s on 4 vCPUs (Intel Xeon)."]}}